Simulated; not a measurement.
{"formula": "Ba2NbWN5", "space_group": "Cmc2_1", "property": "surface energy and band edges", "of": {"face": "(0 2 1)", "terminations": ["N, with Ba at 0.45 Å beneath it as cut", "N, with N at 0.21 Å and Ba at 0.61 Å beneath it as cut"]}, "method": {"name": "r²SCAN on a slab", "program": "dft"}, "notes": ["The cut breaks 19.2 Ba–N (2.75 to 3.14 Å) bonds per nm², for the two new faces together.", "The slab's two sides differ, so its energy and stress are their means, and any pair of numbers is in the order of the terminations.", "The slab is bare and stoichiometric. A learned potential (PET-OMat) chose its cut.", "The values leave out spin–orbit coupling.", "The remaining notes are on the crystal's structure and ground state.", "The gap in r²SCAN is typically 20 to 30% too narrow, by our tests."], "caution": "Some of these results are doubtful; see the notes after them.", "values": {"mean_surface_energy_J_per_m2": null, "ionisation_energy_eV": null, "electron_affinity_eV": null}, "structure": {"cell": {"a": 3.374, "b": 15.657, "c": 11.48}, "sites": [["Ba", "4a", 0, 0.1148, 0], ["Ba", "4a", 0, 0.1362, 0.3577], ["Nb", "4a", 0, 0.2155, 0.6429], ["W", "4a", 0, 0.4423, 0.2332], ["N", "4a", 0, 0.0366, 0.6557], ["N", "4a", 0, 0.2919, 0.0411], ["N", "4a", 0, 0.328, 0.2787], ["N", "4a", 0, 0.329, 0.6733], ["N", "4a", 0, 0.498, 0.3684]], "relaxed_in": "r²SCAN", "starting_structure": "a calculated one from the Alexandria database", "slab": {"atoms": 54, "thickness_A": 19.4, "surface_cell": {"a": 3.37, "b": 14.0, "gamma": 83.1}}}, "ground_state": {"method": "r²SCAN", "program": "dft", "energy_above_hull_meV_per_atom": 32, "magnetic_order": "none"}, "notes_on_the_results": {"notes": ["As cut, the slab has an electric field inside, from a polar cut or from charge that passes between its sides, and it wasn't relaxed. Another termination of this face needn't have one. Such a field tilts a slab's levels, and makes its energy depend on its thickness. So its figures are unreliable, and none is given as a value."], "on_the_method": {"known_error": "None applies, since it gives no value."}}, "run_times": {"this_property": ["The learned potential PET-OMat, first guess at the structure, which DFT may not use (18 atoms): 14 s on 4 vCPUs (AMD EPYC).", "The learned potential PET-OMat, screening and relaxations of candidate slabs, 5 runs (at most 128 atoms): from 71 s (1 face) to 9.9 min (13 faces) on 16 vCPUs, summing to 19 min.", "r²SCAN relaxation in a fixed cell, 4 runs (cell with vacuum): from 20 s (36 atoms, 10 k-points, 7 steps) to 5.9 min (180 atoms, 4 k-points, 10 steps) on 16 vCPUs, summing to 11 min.", "r²SCAN single point, 6 runs: from 26 s (18 atoms, 48 k-points) to 73 s (36 atoms, 12 k-points, cell with vacuum) on 4 vCPUs (Intel Xeon), summing to 4.1 min.", "r²SCAN single point, 14 runs: from 19 s (36 atoms, 3×3×3 k-mesh) to 12 min (72 atoms, 63 k-points, cell with vacuum) on 16 vCPUs (Intel Xeon), summing to 34 min.", "r²SCAN single point with band energies, 2 runs (cell with vacuum): 1.7 min (54 atoms, 12 k-points, bands at 23 k-points) and 8.2 min (180 atoms, 4 k-points, bands at 12 k-points) on 16 vCPUs (Intel Xeon).", "r²SCAN single point with band energies, 2 runs (18 atoms, bands at 1 k-point): 22 s (24 k-points) and 29 s (40 k-points) on 4 vCPUs (Intel Xeon).", "HSE06 single point with band energies (18 atoms, 40 k-points, bands at 5 k-points): 51 s on 16 vCPUs (Intel Xeon).", "HSE06 single point, 2 runs (cell with vacuum): 1.7 min (36 atoms, 8 k-points) and 8.2 min (126 atoms, 2 k-points) on 16 vCPUs (Intel Xeon).", "Together these used 23 vCPU-hours.", "These runs were for 5 cuts of its faces together."]}}